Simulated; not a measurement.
{"formula": "Zr(HPO3)2", "space_group": "P-3", "property": "Seebeck coefficient against doping and temperature", "of": {"carriers": "electrons"}, "method": {"name": "Boltzmann equation at a constant relaxation time, on HSE06's bands with spin–orbit coupling, as our own script fitted them to its levels and r²SCAN's", "program": "The DFT code and BoltzTraP2 26.3.1", "known_error": "In our only tests with gaps over 1 eV in r²SCAN, on three oxides and TiCoSb, whose gaps reach 2.2 eV, it fell short of all 14 measured coefficients, typically by a third."}, "notes": ["BoltzTraP2 interpolated the bands from 90 k-points that symmetry leaves distinct, and misses further points near the edges by about 1 meV.", "Each mass is that of one parabolic band with as many electrons and the same conductivity or Seebeck coefficient.", "The values without an axis are for grains of all orientations side by side.", "While one sign of carrier conducts, the coefficient depends on how the relaxation time changes with energy, and not on its length. The second set of values has scattering in proportion to the density of states, which in doped crystals missed measurements by more, nearly always falling short, and sometimes had the wrong sign.", "Doping only moves the Fermi level in the static crystal's bands, which is crude at 10²¹ per cm³. Phonon drag and polarons are left out, and whether the crystal can be so doped or so heated isn't calculated.", "The remaining notes are on the crystal's structure and ground state.", "The gap in r²SCAN+rVV10 is typically 20 to 30% too narrow, by our tests."], "caution": "Some of these results are doubtful; see the notes after them.", "values": {"net_doping_per_cm3": [1e+18, 1e+19, 1e+20, 1e+21], "seebeck_coefficient_microvolt_per_K": {"300 K": [-534, -338, -159, -55], "600 K": [-652, -454, -265, -130], "900 K": [-745, -548, -354, -190]}, "seebeck_coefficient_with_scattering_by_density_of_states_microvolt_per_K": {"300 K": [-470, -276, -102, 7], "600 K": [-567, -370, -179, -23], "900 K": [-640, -442, -246, -72]}, "seebeck_coefficient_by_axis_microvolt_per_K": {"a": {"300 K": [-536, -340, -161, -56], "600 K": [-656, -458, -269, -133], "900 K": [-749, -551, -357, -192]}, "c": {"300 K": [-517, -320, -136, -19], "600 K": [-610, -412, -220, -82], "900 K": [-697, -499, -306, -150]}}, "conductivity_over_relaxation_time_1e18_per_ohm_m_s": {"300 K": [0.023, 0.22, 2.1, 14], "600 K": [0.017, 0.17, 1.6, 11], "900 K": [0.012, 0.12, 1.1, 9.2]}, "conductivity_over_relaxation_time_by_axis_1e18_per_ohm_m_s": {"a": {"300 K": [0.03, 0.3, 2.9, 20], "600 K": [0.024, 0.23, 2.2, 16], "900 K": [0.017, 0.16, 1.6, 13]}, "c": {"300 K": [0.007, 0.069, 0.61, 2.1], "600 K": [0.0042, 0.042, 0.38, 1.8], "900 K": [0.0023, 0.023, 0.22, 1.4]}}, "fermi_level_above_the_conduction_band_bottom_eV": {"300 K": [-0.1, -0.03, 0.04, 0.19], "600 K": [-0.26, -0.14, -0.01, 0.15], "900 K": [-0.47, -0.29, -0.11, 0.09]}, "conductivity_mass_in_electron_masses": {"300 K": [1.2, 1.3, 1.3, 2.1], "600 K": [1.6, 1.7, 1.7, 2.5], "900 K": [2.4, 2.4, 2.5, 3.1]}, "seebeck_mass_in_electron_masses": {"300 K": [1.4, 1.4, 1.4, 1.8], "600 K": [1.7, 1.7, 1.8, 2.5], "900 K": [2.3, 2.4, 2.4, 2.9]}, "highest_power_factor_over_relaxation_time_1e10_W_per_m_K2_s": {"300 K": 5.5, "600 K": 19, "900 K": 33}, "doping_at_that_power_factor_per_cm3": {"300 K": 2e+20, "600 K": 1e+21, "900 K": 1e+21}, "seebeck_coefficient_at_that_power_factor_microvolt_per_K": {"300 K": -132, "600 K": -130, "900 K": -190}, "gap_of_these_bands_eV": 6.21}, "structure": {"cell": {"a": 5.433, "c": 5.295}, "sites": [["Zr", "1a", 0, 0, 0], ["H", "2d", "1/3", "2/3", 0.4294], ["P", "2d", "1/3", "2/3", 0.6927], ["O", "6g", 0.1452, 0.3597, 0.7771]], "relaxed_in": "r²SCAN+rVV10", "starting_structure": "a calculated one from the Materials Project"}, "ground_state": {"method": "r²SCAN+rVV10", "program": "dft", "energy_above_hull_meV_per_atom": 0, "magnetic_order": "none"}, "notes_on_the_results": {"notes": ["The bands are r²SCAN's, corrected by a fit to HSE06's own levels at 48 k-points. Near the edges the fit misses a point that is left out of it by about 1 meV, on average.", "The bands have a gap of 6.21 eV, against a gap of 5.03 eV in r²SCAN with spin–orbit coupling.", "Within 0.3 eV of their bottom, the conduction bands have minima at Γ (one valley) and at M (3 valleys, 0.26 eV higher). Valleys with a barrier of under 15 meV between them count as one.", "The highest power factor is sought among the dopings of 10¹⁷ to 10²¹ per cm³ that give the coefficient the carriers' own sign, and leave the Fermi level within 0.5 eV of the gap. At 600 and 900 K it is still rising at one of those limits."]}, "run_times": {"this_property": ["r²SCAN single point, 2 runs (11 atoms): 6 s (81 k-points) and 8 s (324 k-points) on 4 vCPUs (AMD EPYC).", "r²SCAN single point with band energies, 2 runs (11 atoms, 81 k-points): 7 s (bands at 13 k-points) and 11 s (bands at 90 k-points) on 4 vCPUs (AMD EPYC).", "r²SCAN+SOC single point with band energies, 3 runs (11 atoms, 81 k-points): from 5 s (bands at 58 k-points) to 8 s (bands at 56 k-points) on 16 vCPUs (AMD EPYC), summing to 18 s.", "Gaussian-process model of a hybrid's correction to the bands, 3 runs: 1 s each on 4 vCPUs (Intel Xeon), summing to 3 s.", "HSE06+SOC single point with band energies, 2 runs (11 atoms, 4×4×4 k-mesh, light settings): 46 s (bands at 15 k-points) and 57 s (bands at 19 k-points) on 16 vCPUs (AMD EPYC).", "BoltzTraP2, band interpolation and Boltzmann transport (11 atoms, 8 bands, 90 irreducible k-points): 5 s on 4 vCPUs (Intel Xeon).", "BoltzTraP2, band interpolation and search for valleys (11 atoms, 8 bands, 90 irreducible k-points): 2 s on 4 vCPUs (Intel Xeon).", "Together these used 35 vCPU-minutes."]}}